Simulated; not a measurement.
{"formula": "LaGa3(BO3)4", "space_group": "R32", "property": "relaxed structure and formation energy", "method": {"name": "r²SCAN", "program": "dft", "known_error": "On oxides and halides in our tests, it missed measured formation enthalpies by 0.07 eV per atom and volumes by 1% on average. Its competing phases and elements may have used one too. Put on one zero, their energies agreed within 0.13 meV per atom in nine of ten, but about one magnetic run in fifty ended in another state."}, "notes": ["A learned potential took the relaxation's first steps, and DFT finished it. No distortion of lower symmetry was looked for, except any that an order of spins or orbitals brings, so the crystal may be unstable against one.", "The hull is built from a list of measured and predicted phases of these elements, in the same method. Most of those were relaxed by a learned potential and then loosely by DFT, which in a few left the potential's cell as it was.", "A label such as B1 counts that element's sites, in the structure's order.", "Our list of phases has no other structure of this formula, so none was compared.", "The gap in r²SCAN is typically 20 to 30% too narrow, by our tests."], "values": {"formation_energy_eV_per_atom": -2.59, "energy_above_hull_meV_per_atom": 12, "cohesive_energy_eV_per_atom": 6.15, "band_gap_eV": 5.2, "gap_is_direct": false, "least_direct_gap_eV": 5.29, "density_g_per_cm3": 4.89, "volume_Å3_per_atom": 9.91, "magnetic_order": "none", "dimensions_of_bonding": 3, "is_polar": false, "nearest_neighbours_Å": {"B–O": 1.36, "Ga–O": 1.92, "La–O": 2.43}, "neighbours": {"La": "6 O at 2.43 Å [distorted LaO₆ trigonal prism; 6 more O at 3.14 Å]", "Ga": "6 O (2 at 1.92, 2 at 2.01 and 2 at 2.03 Å) [GaO₆ octahedron, angles 78 to 97°]", "B1 and B2": "3 O at 1.36 to 1.39 Å", "O1 and O2": "1 B at 1.39 Å and 2 Ga at 2.01 to 2.03 Å", "O3": "1 B at 1.36 Å, 1 Ga at 1.92 Å (B–O–Ga 135°) and 1 La at 2.43 Å"}, "shortest_distances_of_other_pairs_Å": {"Ga–Ga": 3.14, "La–Ga": 3.76}, "lowest_mixture_of_other_formulas": [{"formula": "Ga2O3", "space_group": "C2/m", "share_of_atoms": 0.375, "formation_energy_eV_per_atom": -2.087, "structure_is_from": "the Materials Project"}, {"formula": "La4B14O27", "space_group": "C2/c", "share_of_atoms": 0.375, "formation_energy_eV_per_atom": -2.945, "structure_is_from": "the Materials Project"}, {"formula": "LaB5O9", "space_group": "P2_1/c", "share_of_atoms": 0.25, "formation_energy_eV_per_atom": -2.86, "structure_is_from": "the Materials Project"}], "energy_above_that_mixture_meV_per_atom": 12}, "structure": {"cell": {"a": 9.532, "c": 7.557}, "sites": [["La", "3a", 0, 0, 0], ["Ga", "9d", 0.553, 0, 0], ["B", "3b", 0, 0, 0.5], ["B", "9e", 0.4433, 0, 0.5], ["O", "9e", 0.5891, 0, 0.5], ["O", "9e", 0.8544, 0, 0.5], ["O", "18f", 0.0289, 0.2179, 0.1903]], "relaxed_in": "r²SCAN", "before_relaxation": {"source": "a calculated one from the Alexandria database", "space_group": "R32", "cell": {"a": 9.622, "c": 7.666}, "sites": [["La", "3a", 0, 0, 0], ["Ga", "9d", 0.5516, 0, 0], ["B", "3b", 0, 0, 0.5], ["B", "9e", 0.4444, 0, 0.5], ["O", "9e", 0.5899, 0, 0.5], ["O", "9e", 0.8549, 0, 0.5], ["O", "18f", 0.0273, 0.216, 0.1895]]}}, "notes_on_the_results": {"notes": ["Through its 6 O, La shares corners with 6 Ga and 6 B. Through its 6 O, Ga shares edges with 2 Ga, and corners with 2 La and 6 B. Through its 3 O, B1 shares corners with 6 Ga. Through its 3 O, B2 shares corners with 2 La and 4 Ga.", "The formation energy is relative to double hcp La, α-Ga, α-rhombohedral B and O₂ molecules.", "No moments survive from a start with parallel spins.", "The band gap is indirect, from the zone-boundary point k = (0, 1, 0.5) to a point near k = (0.02, 0, 0.62). The least direct gap lies at a point near k = (0, 0, 0.66). Here k is in the reciprocal axes of the conventional cell."]}, "run_times": {"relaxation_and_ground_state": ["The learned potential PET-MAD, first guess at the structure, which DFT may not use (20 atoms): 15 s on 4 vCPUs (AMD EPYC).", "r²SCAN single point, 2 runs (20 atoms): 14 s (6×6×6 k-mesh) and 18 s (54 k-points, spin-polarised) on 4 vCPUs (AMD EPYC).", "r²SCAN relaxation (20 atoms, 54 k-points, 5 steps): 16 s on 4 vCPUs (AMD EPYC).", "r²SCAN single point with band energies (20 atoms, 54 k-points, bands at 63 k-points): 11 s on 16 vCPUs (AMD EPYC).", "r²SCAN single point with band energies, 2 runs (20 atoms, 54 k-points): 22 s (bands at 36 k-points) and 23 s (bands at 41 k-points) on 4 vCPUs (AMD EPYC).", "Together these used 10 vCPU-minutes."]}}